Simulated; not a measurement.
{"formula": "CoMn4O8", "space_group": "C2/m", "property": "Bader charges", "method": {"name": "r²SCAN+U (U = 2.3 eV on Co and 1.7 eV on Mn), with Bader's analysis of the density", "program": "our DFT code", "known_error": "In our tests on over 100 crystals, our DFT code's and VASP's mean charges of an element differed by 0.01 e in the median, and by about 0.3 e at most, in perchlorates, where our DFT code's match a calculation with all the electrons."}, "notes": ["Sites are numbered by element in the order of the structure's list, and are given only where an element's atoms differ by 0.05 e or more.", "A Bader charge is not an oxidation state: in a salt it's usually smaller, and in an alloy it also counts how the atoms share the space.", "Our own script averages the atoms' charges, and gives any maximum of the density on a bond between two like atoms of a non-metal or metalloid to those atoms.", "Electrons between the atoms, as in an electride, count as an atom's unless the density has a maximum there.", "The remaining notes are on the crystal's structure and ground state.", "r²SCAN+U can choose the wrong magnetic order, or give one to a crystal that really has none."], "caution": "The crystal's structure or ground state is in some doubt; see the notes after the results.", "values": {"mean_charges_e": {"Co": 1.46, "Mn": 1.85, "O": -1.11}, "charges_of_unlike_sites_e": {"Mn1": 1.82, "Mn2": 1.63, "Mn3": 1.97, "O1": -1.01, "O2": -1.16, "O3": -1.13}, "mean_basin_volumes_Å3": {"Co": 7.4, "Mn": 8.0, "O": 13.4}}, "structure": {"cell": {"a": 10.13, "b": 5.683, "c": 5.975, "beta": 121.63}, "sites": [["Co", "2a", 0, 0, 0], ["Mn", "2b", 0, 0.5, 0], ["Mn", "2c", 0, 0, 0.5], ["Mn", "4e", 0.25, 0.25, 0], ["O", "4i", 0.2249, 0, 0.1885], ["O", "4i", 0.2464, 0, 0.7859], ["O", "8j", 0.0279, 0.2451, 0.8066]], "relaxed_in": "r²SCAN+U (U = 2.3 eV on Co and 1.7 eV on Mn)", "starting_structure": "a calculated one from the Alexandria database"}, "ground_state": {"method": "r²SCAN+U", "program": "our DFT code", "energy_above_hull_meV_per_atom": 89, "magnetic_order": "ferromagnetic", "kind_of_order_is_decided_in_this_method": false}, "notes_on_the_results": {"notes": ["The remaining notes are on the crystal's structure and ground state.", "The crystal comes out as a metal with its U, which suits insulators: a U favours moments, and an order of charges or orbitals that would open a gap can be missed."]}, "run_times": {"this_property": ["Our DFT code, r²SCAN+U single point with Bader charges (13 atoms, 675 k-points, spin-polarised): 57 s on 16 vCPUs (AMD EPYC)."]}}